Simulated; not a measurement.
{"material": "amorphous Ca₀.₇Si₀.₃O₁.₁₁N₀.₁₂ on InP", "family": "amorphous insulators on silicon, germanium and other cubic channels", "design": {"channel": "InP", "host": "Ca", "guest": "Si", "share": 0.3, "nitrogen": 0.1}, "what": "one periodic stack of amorphous Ca₀.₇Si₀.₃O₁.₁₁N₀.₁₂ and InP(001), with two interfaces", "formula": "Ca49In48N10O88P40Si21", "method": "A stack is periodic, with two abrupt interfaces on InP(001), and has no native oxide, interlayer, hydrogen or fixed charge. Both of the channel's faces end in In. The insulator has just enough extra anions to take the electrons of the faces' cut bonds. The insulator was melted and quenched between the faces by the learned potential PET-MAD, with every mass set to 25 u, under restraints that keep the channel whole, its back bonds free of anions, the anions apart and the film unpolarised. Then r²SCAN relaxed it for up to about eight steps at one k-point, with the channel's inner planes held, and lined up the two sides by the potentials at their atoms. The insulator's edges are medians over 6 cells of the glass alone, which PET-MAD quenched and r²SCAN relaxed. They are from PBE0 with 1/ε∞ of exact exchange, in one snapshot of PET-MAD's zero-point and 300 K vibrations. The channel's edges are HSE06's at r²SCAN's lattice, with the valence edge raised as spin–orbit coupling raises r²SCAN's. The code is our DFT code, but for the channel's lattice and spin–orbit shift and the glass's ε∞, which are VASP's.", "check_against_measurements": {"summary": "This method failed its check, against internal photoemission from one group on 12 channels and photoemission from seven groups on silicon. Between channels, a change in the insulator's conduction edge over the channel's valence edge was 0.68 eV off (root mean square), where 0.5 was allowed and predicting no change gives 0.70. A change of insulator was 0.69 eV off for electrons, against 0.64, and 0.87 for holes, against 0.92. Without silica, both were about twice as far off as predicting no change. Against internal photoemission, the conduction edges of insulators other than silica lay 0.5 eV too low on silicon, on average, and 0.5 eV too high on germanium. Barriers for holes were 0.7 eV too high on average, and Al₂O₃'s and HfO₂'s on silicon 0.9 to 2.3 eV too high. Nine of the alloy channels weren't compared, SiGe among them. The channel's gap, which the barrier for electrons subtracts, is unchecked, as are the density, the permittivity and the bonds.", "properties": {}}, "caveats": ["The potential feels no long-range field, and it sets where the ions near the interface end up, and so the interface's dipole. Melting eight pairs again in r²SCAN moved their mean barriers by up to 0.7 eV, and the standard errors leave that out.", "A stack has a gap if r²SCAN gives it over 0.3 eV at its one k-point. The others are averaged in, and the mean is unsound if they are the majority.", "By our own rule, a cell is partly crystallised if its cations' strongest Bragg peak is over half a perfect crystal's. Glassy ones have 0.15 to 0.4 of it, and some lie between.", "The hybrid's gaps of these glasses can miss those of real films by about 2 eV either way. Silica's is 9.9 eV against a measured 8.9 (Afanas'ev and Stesmans, 2000)."], "this_stack": {"electron_barrier_ev": 2.642, "hole_barrier_ev": 1.083, "r2scan_gap_at_one_k_point_ev": 1.565}, "mean_of_all_stacks": {"electron_barrier_ev": 2.645, "hole_barrier_ev": 1.084, "percent_with_a_gap": 90.0}, "partly_crystallised": false, "strongest_bragg_peak_of_the_cations": 0.158, "mean_atom_of_the_channel_faces": {"bonds_to_insulator_anions": 2.188, "bonds_to_insulator_cations": 0.188, "bonds_along_the_face": 0.0, "share_with_under_four_bonds": 0.0}, "largest_force_left_ev_angstrom": 0.094, "quench_ps": 13.8, "structure_from_learned_potential": {"lattice_angstrom": [[11.81, 0.0, 0.0], [0.0, 11.81, 0.0], [0.0, 0.0, 35.57]], "sites_fractional": [["In", 0.0271, 0.0119, 0.4166], ["In", 0.2383, 0.2492, 0.4179], ["In", 0.9854, 0.4659, 0.419], ["In", 0.2843, 0.8013, 0.4156], ["In", 0.5233, 0.0206, 0.4051], ["In", 0.7584, 0.2609, 0.4182], ["In", 0.5231, 0.5226, 0.4143], ["In", 0.7706, 0.7289, 0.4186], ["P", 0.1295, 0.3758, 0.3742], ["P", 0.3758, 0.1385, 0.3725], ["P", 0.1322, 0.8783, 0.3729], ["P", 0.3783, 0.6356, 0.3764], ["P", 0.629, 0.3796, 0.3744], ["P", 0.8805, 0.1238, 0.3777], ["P", 0.6465, 0.8688, 0.3762], ["P", 0.8901, 0.6163, 0.3736], ["In", 0.0019, 0.2492, 0.333], ["In", 0.2549, 0.0071, 0.3315], ["In", 0.0032, 0.7507, 0.3322], ["In", 0.2545, 0.505, 0.3331], ["In", 0.5042, 0.2576, 0.3317], ["In", 0.7582, 0.0031, 0.3331], ["In", 0.5074, 0.754, 0.3328], ["In", 0.7541, 0.5045, 0.332], ["P", 0.125, 0.125, 0.2905], ["P", 0.375, 0.375, 0.2905], ["P", 0.125, 0.625, 0.2905], ["P", 0.375, 0.875, 0.2905], ["P", 0.625, 0.125, 0.2905], ["P", 0.875, 0.375, 0.2905], ["P", 0.625, 0.625, 0.2905], ["P", 0.875, 0.875, 0.2905], ["In", 0.0, 0.0, 0.249], ["In", 0.25, 0.25, 0.249], ["In", 0.0, 0.5, 0.249], ["In", 0.25, 0.75, 0.249], ["In", 0.5, 0.0, 0.249], ["In", 0.75, 0.25, 0.249], ["In", 0.5, 0.5, 0.249], ["In", 0.75, 0.75, 0.249], ["P", 0.125, 0.375, 0.2075], ["P", 0.375, 0.125, 0.2075], ["P", 0.125, 0.875, 0.2075], ["P", 0.375, 0.625, 0.2075], ["P", 0.625, 0.375, 0.2075], ["P", 0.875, 0.125, 0.2075], ["P", 0.625, 0.875, 0.2075], ["P", 0.875, 0.625, 0.2075], ["In", 0.0, 0.25, 0.166], ["In", 0.25, 0.0, 0.166], ["In", 0.0, 0.75, 0.166], ["In", 0.25, 0.5, 0.166], ["In", 0.5, 0.25, 0.166], ["In", 0.75, 0.0, 0.166], ["In", 0.5, 0.75, 0.166], ["In", 0.75, 0.5, 0.166], ["P", 0.125, 0.125, 0.1245], ["P", 0.375, 0.375, 0.1245], ["P", 0.125, 0.625, 0.1245], ["P", 0.375, 0.875, 0.1245], ["P", 0.625, 0.125, 0.1245], ["P", 0.875, 0.375, 0.1245], ["P", 0.625, 0.625, 0.1245], ["P", 0.875, 0.875, 0.1245], ["In", 0.0001, 0.0005, 0.0823], ["In", 0.2529, 0.2454, 0.0844], ["In", 0.9896, 0.5146, 0.0825], ["In", 0.2433, 0.7558, 0.0822], ["In", 0.501, 0.0004, 0.0827], ["In", 0.7411, 0.2566, 0.0845], ["In", 0.4979, 0.506, 0.0818], ["In", 0.753, 0.7481, 0.0804], ["P", 0.1193, 0.3769, 0.0479], ["P", 0.3816, 0.1295, 0.0404], ["P", 0.1243, 0.8817, 0.0375], ["P", 0.3729, 0.6402, 0.0403], ["P", 0.627, 0.3815, 0.0413], ["P", 0.8633, 0.1274, 0.0454], ["P", 0.6179, 0.8711, 0.0394], ["P", 0.8879, 0.6435, 0.0337], ["In", 0.9795, 0.2688, 0.0102], ["In", 0.2719, 0.9925, 0.9998], ["In", 0.003, 0.7924, 0.9834], ["In", 0.2656, 0.4793, 0.0122], ["In", 0.4867, 0.274, 0.0003], ["In", 0.7579, 0.9862, 0.0044], ["In", 0.5036, 0.756, 0.9909], ["In", 0.741, 0.5222, 1.0], ["Si", 0.5974, 0.0323, 0.6073], ["O", 0.3115, 0.2703, 0.471], ["O", 0.9256, 0.3372, 0.817], ["Ca", 0.6624, 0.9622, 0.8695], ["O", 0.5264, 0.0835, 0.6425], ["O", 0.2075, 0.9395, 0.6769], ["Ca", 0.5232, 0.1532, 0.7054], ["Ca", 0.0544, 0.7173, 0.477], ["O", 0.0648, 0.7149, 0.8592], ["O", 0.4325, 0.9908, 0.7176], ["Si", 0.1458, 0.7813, 0.8898], ["O", 0.6436, 0.5155, 0.7866], ["O", 0.5381, 0.344, 0.6636], ["O", 0.4103, 0.9201, 0.4372], ["O", 0.8641, 0.0743, 0.7775], ["O", 0.7162, 0.3618, 0.7102], ["O", 0.8614, 0.9793, 0.8752], ["Ca", 0.9944, 0.5567, 0.8183], ["O", 0.062, 0.0673, 0.7466], ["Ca", 0.2716, 0.5279, 0.4653], ["N", 0.173, 0.7334, 0.5385], ["Si", 0.2875, 0.3992, 0.9385], ["Si", 0.966, 0.9824, 0.7632], ["N", 0.588, 0.6197, 0.5924], ["Ca", 0.498, 0.5134, 0.6372], ["Ca", 0.9434, 0.7598, 0.6944], ["Ca", 0.7579, 0.5149, 0.4779], ["Ca", 0.3044, 0.5433, 0.8525], ["Ca", 0.699, 0.3137, 0.558], ["Ca", 0.0515, 0.5569, 0.9114], ["Ca", 0.4634, 0.2572, 0.8785], ["Ca", 0.4869, 0.5325, 0.5363], ["Si", 0.5892, 0.4065, 0.7016], ["Ca", 0.2534, 0.0566, 0.726], ["O", 0.0443, 0.5675, 0.563], ["O", 0.5586, 0.2434, 0.9474], ["Ca", 0.6799, 0.793, 0.6195], ["Si", 0.4719, 0.172, 0.5462], ["O", 0.6726, 0.9847, 0.8078], ["O", 0.092, 0.395, 0.7348], ["Ca", 0.4908, 0.579, 0.7541], ["Ca", 0.4892, 0.9174, 0.5331], ["O", 0.2991, 0.596, 0.7191], ["O", 0.632, 0.8819, 0.4955], ["O", 0.1522, 0.1107, 0.4382], ["Ca", 0.5072, 0.763, 0.4662], ["O", 0.4961, 0.3806, 0.735], ["O", 0.5312, 0.9127, 0.5957], ["Si", 0.1403, 0.169, 0.9384], ["O", 0.7943, 0.4921, 0.6094], ["O", 0.8839, 0.3821, 0.9788], ["O", 0.1666, 0.3692, 0.5946], ["O", 0.0595, 0.1486, 0.9022], ["Si", 0.2929, 0.1493, 0.8239], ["Ca", 0.8998, 0.2456, 0.5004], ["O", 0.6082, 0.3756, 0.8569], ["Ca", 0.916, 0.0661, 0.5817], ["O", 0.3856, 0.4146, 0.5918], ["Ca", 0.0637, 0.318, 0.865], ["Si", 0.7226, 0.086, 0.7807], ["Ca", 0.0369, 0.049, 0.8505], ["O", 0.6302, 0.1403, 0.8876], ["O", 0.3241, 0.5353, 0.7881], ["O", 0.8837, 0.9124, 0.9731], ["O", 0.4743, 0.4784, 0.469], ["N", 0.8951, 0.5373, 0.7471], ["O", 0.7829, 0.2493, 0.9255], ["O", 0.5819, 0.1282, 0.5719], ["N", 0.375, 0.3891, 0.9766], ["Si", 0.4349, 0.7345, 0.892], ["Ca", 0.0018, 0.7555, 0.5798], ["O", 0.6177, 0.1461, 0.4335], ["O", 0.2432, 0.5891, 0.5973], ["Si", 0.6191, 0.6935, 0.6929], ["Ca", 0.5141, 0.2857, 0.4726], ["Ca", 0.2075, 0.8753, 0.8104], ["Ca", 0.3953, 0.2408, 0.6362], ["Si", 0.8303, 0.3797, 0.9362], ["O", 0.8512, 0.6944, 0.4702], ["O", 0.2723, 0.8625, 0.6138], ["O", 0.2087, 0.5109, 0.9506], ["O", 0.1253, 0.4874, 0.86], ["Ca", 0.9699, 0.4123, 0.5885], ["O", 0.712, 0.5106, 0.5395], ["N", 0.0919, 0.7486, 0.9344], ["O", 0.0756, 0.7775, 0.6442], ["O", 0.7253, 0.4676, 0.9402], ["N", 0.2681, 0.7278, 0.4671], ["Ca", 0.4109, 0.9204, 0.6627], ["O", 0.4913, 0.6307, 0.8678], ["O", 0.0903, 0.5467, 0.4549], ["Si", 0.9782, 0.9828, 0.5062], ["O", 0.0747, 0.973, 0.6108], ["Ca", 0.1963, 0.6319, 0.6668], ["O", 0.2388, 0.0766, 0.9479], ["Ca", 0.805, 0.5123, 0.6803], ["O", 0.5335, 0.7592, 0.6635], ["O", 0.2861, 0.4608, 0.6545], ["O", 0.7309, 0.0012, 0.6088], ["N", 0.4217, 0.7274, 0.528], ["O", 0.1507, 0.9143, 0.8755], ["O", 0.8849, 0.2563, 0.5649], ["O", 0.3647, 0.4176, 0.9014], ["Ca", 0.764, 0.27, 0.8544], ["Si", 0.2648, 0.4521, 0.6098], ["O", 0.4793, 0.1007, 0.5071], ["O", 0.3306, 0.1127, 0.8668], ["O", 0.6359, 0.6344, 0.4408], ["O", 0.0655, 0.0659, 0.5288], ["O", 0.8218, 0.6604, 0.8287], ["O", 0.6033, 0.7409, 0.7363], ["O", 0.1952, 0.2957, 0.9314], ["Si", 0.2532, 0.6243, 0.7616], ["Si", 0.6632, 0.1723, 0.9304], ["Ca", 0.5312, 0.5086, 0.9339], ["Ca", 0.7645, 0.6649, 0.7693], ["Ca", 0.2105, 0.9965, 0.5657], ["O", 0.1575, 0.1946, 0.8233], ["O", 0.2953, 0.0407, 0.7951], ["Ca", 0.0395, 0.2443, 0.7734], ["O", 0.2989, 0.917, 0.5168], ["O", 0.6548, 0.0708, 0.7417], ["O", 0.4894, 0.305, 0.537], ["Si", 0.0297, 0.5195, 0.7328], ["Ca", 0.5432, 0.9205, 0.759], ["O", 0.7068, 0.0626, 0.9533], ["O", 0.3651, 0.8688, 0.9729], ["Si", 0.1547, 0.893, 0.6383], ["O", 0.3516, 0.1505, 0.5677], ["O", 0.7528, 0.7124, 0.6778], ["O", 0.4535, 0.6882, 0.9361], ["N", 0.8655, 0.3714, 0.4485], ["Ca", 0.6605, 0.5567, 0.8471], ["O", 0.7002, 0.2154, 0.7968], ["O", 0.0234, 0.9181, 0.4682], ["Si", 0.1758, 0.5978, 0.5534], ["O", 0.3836, 0.2512, 0.8149], ["O", 0.1126, 0.6011, 0.7623], ["O", 0.9335, 0.8895, 0.5378], ["Ca", 0.9105, 0.8193, 0.844], ["O", 0.2821, 0.7513, 0.774], ["Ca", 0.4141, 0.7402, 0.5921], ["O", 0.0491, 0.1599, 0.9725], ["Ca", 0.5406, 0.3365, 0.7967], ["Ca", 0.2704, 0.7023, 0.9554], ["O", 0.7051, 0.2614, 0.4991], ["O", 0.9162, 0.8801, 0.7382], ["O", 0.2493, 0.5071, 0.5284], ["Ca", 0.7891, 0.3865, 0.7694], ["O", 0.4929, 0.8583, 0.8855], ["N", 0.2876, 0.7381, 0.8877], ["Ca", 0.2772, 0.3216, 0.5389], ["Ca", 0.2929, 0.3844, 0.7162], ["Ca", 0.6791, 0.0698, 0.4878], ["O", 0.8677, 0.0589, 0.495], ["O", 0.3309, 0.2111, 0.6935], ["Si", 0.2914, 0.774, 0.5124], ["Ca", 0.3282, 0.9629, 0.9034], ["N", 0.5966, 0.5501, 0.6934], ["O", 0.9195, 0.4095, 0.9037], ["O", 0.0177, 0.9251, 0.8022], ["Si", 0.7222, 0.5793, 0.5809], ["O", 0.8014, 0.6987, 0.5768], ["Ca", 0.778, 0.7903, 0.5184], ["Ca", 0.3026, 0.0535, 0.4733], ["O", 0.6027, 0.6135, 0.9841], ["O", 0.0322, 0.5761, 0.6898], ["Ca", 0.904, 0.0518, 0.9307]]}, "structure_after_r2scan": {"lattice_angstrom": [[11.81, 0.0, 0.0], [0.0, 11.81, 0.0], [0.0, 0.0, 35.57]], "sites_fractional": [["In", 0.0208, 0.0082, 0.4167], ["In", 0.232, 0.2436, 0.4177], ["In", 0.9819, 0.462, 0.4182], ["In", 0.2767, 0.7948, 0.415], ["In", 0.5157, 0.0135, 0.4044], ["In", 0.7497, 0.2568, 0.424], ["In", 0.5183, 0.5183, 0.4138], ["In", 0.7636, 0.7251, 0.4186], ["P", 0.1275, 0.3731, 0.3737], ["P", 0.3714, 0.1357, 0.3722], ["P", 0.1268, 0.8764, 0.3725], ["P", 0.3762, 0.634, 0.3755], ["P", 0.6279, 0.3746, 0.3756], ["P", 0.8743, 0.124, 0.3794], ["P", 0.6445, 0.8666, 0.3759], ["P", 0.8857, 0.6141, 0.3737], ["In", 0.998, 0.2453, 0.3338], ["In", 0.2514, 0.0039, 0.3315], ["In", 0.9997, 0.7475, 0.3322], ["In", 0.2527, 0.5031, 0.333], ["In", 0.5025, 0.2554, 0.3321], ["In", 0.7573, 0.0027, 0.3334], ["In", 0.506, 0.7523, 0.3327], ["In", 0.7505, 0.5008, 0.3326], ["P", 0.125, 0.125, 0.2905], ["P", 0.375, 0.375, 0.2905], ["P", 0.125, 0.625, 0.2905], ["P", 0.375, 0.875, 0.2905], ["P", 0.625, 0.125, 0.2905], ["P", 0.875, 0.375, 0.2905], ["P", 0.625, 0.625, 0.2905], ["P", 0.875, 0.875, 0.2905], ["In", 0.0, 0.0, 0.249], ["In", 0.25, 0.25, 0.249], ["In", 0.0, 0.5, 0.249], ["In", 0.25, 0.75, 0.249], ["In", 0.5, 0.0, 0.249], ["In", 0.75, 0.25, 0.249], ["In", 0.5, 0.5, 0.249], ["In", 0.75, 0.75, 0.249], ["P", 0.125, 0.375, 0.2075], ["P", 0.375, 0.125, 0.2075], ["P", 0.125, 0.875, 0.2075], ["P", 0.375, 0.625, 0.2075], ["P", 0.625, 0.375, 0.2075], ["P", 0.875, 0.125, 0.2075], ["P", 0.625, 0.875, 0.2075], ["P", 0.875, 0.625, 0.2075], ["In", 0.0, 0.25, 0.166], ["In", 0.25, 0.0, 0.166], ["In", 0.0, 0.75, 0.166], ["In", 0.25, 0.5, 0.166], ["In", 0.5, 0.25, 0.166], ["In", 0.75, 0.0, 0.166], ["In", 0.5, 0.75, 0.166], ["In", 0.75, 0.5, 0.166], ["P", 0.125, 0.125, 0.1245], ["P", 0.375, 0.375, 0.1245], ["P", 0.125, 0.625, 0.1245], ["P", 0.375, 0.875, 0.1245], ["P", 0.625, 0.125, 0.1245], ["P", 0.875, 0.375, 0.1245], ["P", 0.625, 0.625, 0.1245], ["P", 0.875, 0.875, 0.1245], ["In", 0.0001, 0.0002, 0.0823], ["In", 0.2525, 0.245, 0.084], ["In", 0.9904, 0.5127, 0.0823], ["In", 0.2432, 0.7554, 0.082], ["In", 0.5009, 0.9997, 0.0826], ["In", 0.7414, 0.2562, 0.0845], ["In", 0.4976, 0.5051, 0.0815], ["In", 0.7529, 0.7473, 0.08], ["P", 0.1163, 0.3727, 0.0471], ["P", 0.3793, 0.1261, 0.04], ["P", 0.1217, 0.8793, 0.0376], ["P", 0.3708, 0.6369, 0.0401], ["P", 0.6251, 0.3789, 0.0408], ["P", 0.8608, 0.1239, 0.0455], ["P", 0.6134, 0.8664, 0.0395], ["P", 0.8862, 0.639, 0.0332], ["In", 0.9769, 0.2628, 0.0093], ["In", 0.2701, 0.987, 0.9994], ["In", 0.9983, 0.7862, 0.9844], ["In", 0.2632, 0.4758, 0.0115], ["In", 0.4842, 0.2704, 0.9999], ["In", 0.7543, 0.9822, 0.0049], ["In", 0.4996, 0.7504, 0.9898], ["In", 0.7379, 0.518, 0.9991], ["Si", 0.59, 0.0221, 0.606], ["O", 0.3025, 0.2661, 0.4711], ["O", 0.9174, 0.3283, 0.8169], ["Ca", 0.652, 0.9533, 0.8685], ["O", 0.5185, 0.0749, 0.6408], ["O", 0.198, 0.9286, 0.6764], ["Ca", 0.5154, 0.1436, 0.7041], ["Ca", 0.0484, 0.7128, 0.477], ["O", 0.0531, 0.7024, 0.8617], ["O", 0.4243, 0.9812, 0.7165], ["Si", 0.1372, 0.7731, 0.8903], ["O", 0.6335, 0.5038, 0.7855], ["O", 0.5266, 0.3331, 0.6628], ["O", 0.4024, 0.9141, 0.4364], ["O", 0.8549, 0.0633, 0.7772], ["O", 0.7049, 0.3514, 0.7091], ["O", 0.8521, 0.9703, 0.8749], ["Ca", 0.9821, 0.5402, 0.8182], ["O", 0.0537, 0.0568, 0.747], ["Ca", 0.264, 0.5205, 0.4649], ["N", 0.1649, 0.7248, 0.5379], ["Si", 0.2823, 0.391, 0.9385], ["Si", 0.9573, 0.9715, 0.7631], ["N", 0.5778, 0.6097, 0.5912], ["Ca", 0.4883, 0.5012, 0.6356], ["Ca", 0.9345, 0.7489, 0.6937], ["Ca", 0.7566, 0.5102, 0.4768], ["Ca", 0.2975, 0.5309, 0.8516], ["Ca", 0.6928, 0.3083, 0.5539], ["Ca", 0.0473, 0.5509, 0.9106], ["Ca", 0.456, 0.2463, 0.8782], ["Ca", 0.4818, 0.5273, 0.5349], ["Si", 0.5778, 0.3959, 0.7006], ["Ca", 0.2449, 0.0465, 0.7252], ["O", 0.0361, 0.5596, 0.5633], ["O", 0.555, 0.2389, 0.9468], ["Ca", 0.6708, 0.7819, 0.6191], ["Si", 0.4645, 0.1632, 0.5449], ["O", 0.6616, 0.9751, 0.8066], ["O", 0.0798, 0.3822, 0.7335], ["Ca", 0.4792, 0.5669, 0.753], ["Ca", 0.4807, 0.9108, 0.5327], ["O", 0.2865, 0.5834, 0.7194], ["O", 0.6221, 0.8742, 0.4945], ["O", 0.1455, 0.1069, 0.4386], ["Ca", 0.4972, 0.7551, 0.4654], ["O", 0.4854, 0.3695, 0.734], ["O", 0.5241, 0.902, 0.5951], ["Si", 0.1348, 0.1596, 0.9384], ["O", 0.7823, 0.4802, 0.6074], ["O", 0.8777, 0.374, 0.9783], ["O", 0.1549, 0.3608, 0.5935], ["O", 0.0543, 0.139, 0.902], ["Si", 0.2843, 0.1398, 0.8239], ["Ca", 0.9018, 0.2334, 0.4997], ["O", 0.5996, 0.3646, 0.8557], ["Ca", 0.9062, 0.0586, 0.5827], ["O", 0.3742, 0.4006, 0.5914], ["Ca", 0.0567, 0.3086, 0.8654], ["Si", 0.7135, 0.0756, 0.7796], ["Ca", 0.0264, 0.0396, 0.85], ["O", 0.6242, 0.1313, 0.8877], ["O", 0.3142, 0.5185, 0.7876], ["O", 0.8768, 0.9041, 0.9736], ["O", 0.4648, 0.4722, 0.4676], ["N", 0.8832, 0.5252, 0.7454], ["O", 0.7776, 0.2443, 0.924], ["O", 0.5746, 0.1141, 0.5695], ["N", 0.3726, 0.3855, 0.976], ["Si", 0.4257, 0.7248, 0.8914], ["Ca", 0.992, 0.7466, 0.5796], ["O", 0.6062, 0.1394, 0.4331], ["O", 0.2363, 0.5792, 0.5966], ["Si", 0.6074, 0.6821, 0.6921], ["Ca", 0.5029, 0.279, 0.4711], ["Ca", 0.1991, 0.8672, 0.8098], ["Ca", 0.3842, 0.2302, 0.6351], ["Si", 0.8256, 0.3738, 0.9356], ["O", 0.8446, 0.691, 0.4699], ["O", 0.2626, 0.8559, 0.6125], ["O", 0.204, 0.5035, 0.9504], ["O", 0.1189, 0.4773, 0.8593], ["Ca", 0.9593, 0.403, 0.5881], ["O", 0.7019, 0.5035, 0.5376], ["N", 0.0871, 0.7444, 0.9355], ["O", 0.0671, 0.768, 0.6432], ["O", 0.7205, 0.4617, 0.9395], ["N", 0.2622, 0.7217, 0.4666], ["Ca", 0.4016, 0.912, 0.6616], ["O", 0.4802, 0.6212, 0.8667], ["O", 0.0835, 0.5433, 0.4549], ["Si", 0.9671, 0.9751, 0.5055], ["O", 0.0655, 0.9647, 0.6103], ["Ca", 0.1888, 0.6238, 0.6668], ["O", 0.2339, 0.0675, 0.9474], ["Ca", 0.7941, 0.5017, 0.6798], ["O", 0.5225, 0.7482, 0.6625], ["O", 0.2751, 0.4505, 0.6539], ["O", 0.7234, 0.9917, 0.6078], ["N", 0.414, 0.7214, 0.5276], ["O", 0.1403, 0.9043, 0.8746], ["O", 0.8752, 0.2477, 0.5629], ["O", 0.3576, 0.4065, 0.9009], ["Ca", 0.7549, 0.2585, 0.8534], ["Si", 0.2542, 0.4417, 0.6091], ["O", 0.47, 0.0938, 0.5054], ["O", 0.322, 0.1028, 0.8667], ["O", 0.6303, 0.629, 0.4408], ["O", 0.0506, 0.0612, 0.5286], ["O", 0.8115, 0.6492, 0.8279], ["O", 0.5913, 0.7287, 0.7355], ["O", 0.1893, 0.2871, 0.9326], ["Si", 0.2413, 0.6085, 0.7622], ["Si", 0.6592, 0.1667, 0.9301], ["Ca", 0.5251, 0.5002, 0.9341], ["Ca", 0.7536, 0.6527, 0.7685], ["Ca", 0.1992, 0.9902, 0.5647], ["O", 0.1491, 0.1849, 0.8234], ["O", 0.2871, 0.0323, 0.7946], ["Ca", 0.0326, 0.234, 0.7734], ["O", 0.2898, 0.9098, 0.5164], ["O", 0.648, 0.0601, 0.7401], ["O", 0.4863, 0.296, 0.5361], ["Si", 0.0187, 0.5076, 0.732], ["Ca", 0.5361, 0.9101, 0.7574], ["O", 0.7035, 0.0594, 0.954], ["O", 0.3624, 0.863, 0.9724], ["Si", 0.1455, 0.8838, 0.6375], ["O", 0.3445, 0.1423, 0.5665], ["O", 0.7414, 0.7011, 0.6774], ["O", 0.4467, 0.6788, 0.9354], ["N", 0.8674, 0.3672, 0.4496], ["Ca", 0.649, 0.5463, 0.846], ["O", 0.6908, 0.2048, 0.7956], ["O", 0.0176, 0.9123, 0.4679], ["Si", 0.1674, 0.5896, 0.5531], ["O", 0.3744, 0.2421, 0.8151], ["O", 0.1011, 0.5848, 0.7629], ["O", 0.9236, 0.8812, 0.5369], ["Ca", 0.9019, 0.8071, 0.8443], ["O", 0.2692, 0.7347, 0.7759], ["Ca", 0.405, 0.7314, 0.5919], ["O", 0.044, 0.1494, 0.9725], ["Ca", 0.5298, 0.3263, 0.796], ["Ca", 0.2648, 0.6964, 0.9555], ["O", 0.7013, 0.2563, 0.4932], ["O", 0.9082, 0.8707, 0.7374], ["O", 0.2404, 0.4992, 0.5279], ["Ca", 0.7795, 0.3737, 0.7681], ["O", 0.4845, 0.8483, 0.8847], ["N", 0.2785, 0.7299, 0.888], ["Ca", 0.2716, 0.3149, 0.5384], ["Ca", 0.281, 0.3722, 0.7149], ["Ca", 0.6691, 0.0607, 0.4866], ["O", 0.8573, 0.0494, 0.4924], ["O", 0.3211, 0.1995, 0.6923], ["Si", 0.2832, 0.7668, 0.5121], ["Ca", 0.3199, 0.9527, 0.9027], ["N", 0.5851, 0.5391, 0.6922], ["O", 0.9164, 0.4047, 0.9037], ["O", 0.0078, 0.9133, 0.8022], ["Si", 0.7119, 0.5696, 0.5795], ["O", 0.7915, 0.6887, 0.576], ["Ca", 0.7673, 0.7821, 0.5183], ["Ca", 0.2962, 0.0445, 0.4724], ["O", 0.601, 0.6107, 0.9829], ["O", 0.0255, 0.5671, 0.6896], ["Ca", 0.898, 0.0417, 0.9307]]}, "definitions": "The barrier for holes is the channel's valence edge less the insulator's, and that for electrons is the insulator's conduction edge less the channel's. By our own rule, the glass's valence edge passes over one filled level for every 20 anions, which in oxides usually puts it 0.2 to 0.7 eV under the highest, and with nitrogen can put it further. Its conduction edge passes over up to as many empty levels that are spread over fewer than ten atoms.", "run_times": ["r²SCAN and HSE06 on the channel's crystal in our DFT code (8 atoms): 28 s on 16 vCPUs (AMD EPYC).", "melt, quench and vibrations of the glass with PET-MAD, 6 runs (112 atoms): 1,668 to 2,996 s each on 4 vCPUs (AMD EPYC, Intel Xeon).", "r²SCAN relaxation of the glass in our DFT code, 6 runs (112 atoms): 234 to 1,024 s each on 16 vCPUs (AMD EPYC, Intel Xeon).", "levels of the glass in our DFT code, once with HSE06 and twice with dielectric-dependent PBE0, 6 runs (112 atoms): 234 to 1,181 s each on 16 vCPUs (AMD EPYC, Intel Xeon).", "melt and quench of the insulator on the channel with PET-MAD, 10 runs (256 atoms): 764 to 1,571 s each on 16 vCPUs (AMD EPYC, Intel Xeon).", "r²SCAN relaxation of the stack in our DFT code, 10 runs (256 atoms): 234 to 544 s each on 16 vCPUs (AMD EPYC, Intel Xeon)."]}